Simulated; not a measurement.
{"material": "amorphous SiO₂/largely crystalline HfO₂ with an oxide layer of 75% Be and 25% Ti", "family": "dipole layers between amorphous silica and largely crystalline hafnia", "design": {"dopant": "Ti", "codopant": "Be", "share": 75}, "added_cations_1e14_per_cm2": {"Be": 5.44, "Ti": 1.81}, "method": "Learned potentials made this structure. NEP89 quenched the two films, and PET-MAD relaxed them, and then, with every mass set to 25 u, melted the middle of the stack at 5000 K, held it at 3200 K for 4.5 ps, cooled it to 1400 K in 9 ps and then to 100 K, and relaxed it. r²SCAN at 500 eV (PAW, Γ point, dipole correction) then relaxed it for up to 12 steps, towards 0.12 eV/Å. Atoms tagged 0 stayed where the potentials put them, and those tagged 2 moved as one body. The undoped stacks' and crystalline oxides' values were calculated beforehand in the DFT code, with the same PAW files. A threshold shift is the vacuum step of a blank, which is the same stack with a layer of HfO₂, less this stack's.", "check_against_measurements": "This method missed its check: for six elements, differences between mean shifts were 0.32 V off, where 0.25 was allowed and predicting no change gives 0.44. That supports a large change's direction, and not its size. The other quantities are unchecked. No measured shift was compared for Be. Measured with Ti alone, in other stacks: about +0.25 V for 1 nm of its oxide (Maeng et al., Applied Physics Letters 96, 082905, 2010).", "limits": "There is no silicon channel, gate metal or fixed charge, and the layer was put at the interface by hand. The potentials have no explicit long-range electrostatics. PET-MAD's energies favour large dipoles more than r²SCAN's do, so it probably exaggerates differences between layers. The slab's free faces can set its gap. The melt's height is fixed by an assumed volume for each oxide, which the added thickness mostly repeats.", "note": "This is one small glass. Its step scatters from glass to glass by 0.6 to 1.2 V, depending on the layer, so only the mean of many is a prediction. A state's shares are as the DFT code divides it among the atoms, and another division would give other shares.", "zero_of_the_shifts": "The blank only adds HfO₂ to HfO₂, which should shift nothing, yet its vacuum step lies 0.26 ± 0.05 V from that of the stack with no layer, for an unknown cause. So the zero of these shifts is unsure by about that much, and those from the blank were mostly more negative than the measured ones.", "threshold_shift_of_all_cells_V": {"mean": 0.125, "standard_error": 0.074, "cells": 128, "mean_from_the_stack_with_no_layer": 0.389}, "r2SCAN": {"vacuum_step_hafnia_less_silica_eV": -2.214, "slab_gap_eV": 3.814, "highest_filled_state_shares": {"O": 0.94, "Si": 0.02, "Hf": 0.01, "Be": 0.03, "Ti": 0.0}, "lowest_empty_state_shares": {"O": 0.2, "Si": 0.01, "Hf": 0.05, "Be": 0.0, "Ti": 0.74}, "threshold_shift_V": 0.588, "largest_force_left_eV_per_angstrom": 0.092, "dopants": {"Be": {"effective_coordination_number": 2.94, "oxygen_bond_angstrom": 1.544, "share_of_its_oxygens_on_Si": 0.57, "share_of_its_oxygens_on_Hf": 0.57}, "Ti": {"effective_coordination_number": 4.28, "oxygen_bond_angstrom": 1.865, "share_of_its_oxygens_on_Si": 0.4, "share_of_its_oxygens_on_Hf": 0.6}}, "Si_O_Si_bridges": 40, "oxygens_on_one_Si": 16, "O_O_bonds": 0}, "structure_from_the_learned_potentials": {"cell_angstrom": [10.5, 10.5, 28.0], "elements": "O Si O O O O O O O O O O O Si Si Si O O Si Si O O O O Si Si O Si Si O Si O Si O O O O Si O Si Si O O O Si O O O O O Si O O O O O O O Si O Si O Si O O Si Si Si Si O O O O Hf O O O Hf O O O Hf O O Hf O O Hf Hf O O Hf O O O O Hf O O O O Hf Hf O Hf O Hf Hf O Hf O O O Hf O O Hf O O Hf O O O Hf Hf O Hf O O O O Hf Hf O O Hf O O O O O Hf O O Be O O Be O Be Ti O Be Ti O O O Be O O O Be", "tags": "100110001110111100110010000011100110110001111101011010011110000111001100121121222111221122211111122121222221211212221121221121112212211221112221111111111111111111", "positions_angstrom": [[7.4, 9.492, 11.494], [8.002, 7.991, 6.081], [7.133, 3.147, 7.452], [7.734, 6.741, 9.576], [2.438, 6.279, 11.15], [8.863, 3.274, 5.544], [6.727, 7.056, 5.694], [1.797, 2.548, 8.531], [0.124, 6.734, 12.744], [6.46, 4.668, 10.297], [2.763, 8.249, 9.624], [3.029, 1.208, 6.617], [3.046, 9.442, 12.647], [4.689, 4.541, 14.553], [7.284, 4.351, 15.847], [9.83, 3.524, 14.764], [7.755, 9.486, 5.419], [6.931, 1.698, 5.195], [2.715, 3.22, 12.677], [4.492, 10.006, 12.277], [6.109, 5.636, 7.827], [7.339, 0.576, 7.555], [0.485, 1.993, 10.528], [2.779, 5.827, 8.432], [5.842, 5.8, 6.24], [6.678, 1.872, 8.322], [9.803, 2.257, 8.0], [6.895, 0.259, 5.997], [3.522, 9.665, 9.631], [9.713, 10.189, 12.262], [1.638, 6.158, 12.588], [10.271, 7.116, 8.212], [10.006, 3.238, 6.681], [2.537, 0.428, 9.874], [2.868, 2.818, 11.093], [5.298, 10.439, 5.999], [2.198, 2.023, 13.566], [7.299, 3.364, 10.687], [10.113, 4.796, 7.127], [2.876, 5.554, 6.833], [8.895, 7.682, 8.87], [6.713, 2.083, 9.895], [1.808, 4.559, 12.889], [4.25, 3.64, 13.245], [8.835, 9.882, 10.916], [5.828, 9.507, 15.995], [8.03, 8.326, 7.665], [6.064, 3.599, 14.935], [1.516, 6.285, 6.248], [4.85, 1.044, 12.679], [2.01, 1.945, 10.022], [4.183, 9.732, 8.164], [7.054, 3.089, 12.251], [0.881, 2.665, 6.032], [4.234, 6.1, 6.109], [9.432, 8.691, 9.995], [5.535, 9.114, 13.237], [4.727, 9.759, 10.702], [3.214, 6.703, 9.772], [3.01, 3.944, 6.639], [10.464, 6.344, 6.788], [6.355, 4.455, 5.425], [4.367, 0.51, 7.202], [10.162, 5.075, 14.657], [8.886, 0.698, 9.95], [6.293, 5.99, 9.389], [2.219, 2.569, 6.951], [7.271, 3.165, 5.839], [9.648, 2.088, 9.636], [4.869, 6.644, 9.895], [9.401, 7.14, 5.782], [5.075, 1.674, 8.105], [7.106, 10.139, 18.241], [9.238, 10.07, 22.377], [4.23, 10.16, 18.351], [2.423, 6.973, 13.839], [5.738, 8.606, 20.984], [9.298, 6.344, 18.459], [2.238, 0.829, 20.797], [2.239, 3.354, 20.985], [7.489, 0.863, 22.753], [7.502, 8.681, 16.854], [3.616, 8.857, 15.125], [0.516, 0.359, 14.868], [7.487, 7.487, 21.274], [3.987, 6.114, 22.745], [5.763, 7.408, 17.157], [9.183, 0.523, 13.913], [2.239, 10.071, 22.378], [3.99, 8.922, 22.805], [9.236, 0.823, 20.794], [5.702, 1.129, 18.593], [7.507, 1.978, 19.152], [8.754, 9.424, 15.325], [3.908, 2.072, 19.223], [6.763, 4.824, 17.293], [9.418, 6.87, 14.403], [3.989, 0.864, 22.749], [2.239, 8.604, 20.986], [7.592, 7.517, 13.47], [5.739, 6.08, 20.792], [2.39, 6.066, 18.593], [3.988, 2.239, 21.278], [9.238, 3.349, 20.989], [5.738, 4.823, 22.374], [7.485, 3.673, 22.804], [3.987, 7.49, 21.275], [0.321, 2.989, 17.56], [7.487, 8.921, 22.8], [0.155, 9.582, 16.399], [7.512, 7.106, 19.126], [0.49, 3.67, 22.804], [9.598, 2.471, 13.586], [5.739, 10.072, 22.377], [9.24, 8.6, 20.986], [0.486, 6.112, 22.754], [8.918, 0.517, 18.749], [4.015, 7.335, 19.067], [9.242, 6.073, 20.793], [2.414, 0.663, 18.685], [2.233, 6.078, 20.795], [3.989, 3.673, 22.803], [2.67, 6.985, 16.785], [4.07, 8.568, 17.094], [0.488, 7.484, 21.279], [1.832, 9.618, 17.535], [5.765, 6.035, 18.597], [5.188, 6.007, 14.177], [0.489, 8.92, 22.805], [7.488, 6.114, 22.745], [3.708, 4.311, 15.805], [2.238, 4.822, 22.377], [7.487, 2.236, 21.279], [9.393, 9.164, 17.985], [4.177, 4.78, 18.555], [0.489, 2.235, 21.278], [5.738, 3.356, 20.983], [8.745, 7.008, 16.619], [7.658, 5.544, 14.805], [9.64, 4.467, 18.168], [5.741, 0.83, 20.796], [9.238, 4.821, 22.377], [0.486, 0.861, 22.749], [0.636, 2.92, 15.546], [2.967, 8.45, 13.754], [0.53, 7.826, 15.419], [0.594, 7.012, 19.05], [6.649, 6.406, 14.033], [1.82, 4.295, 17.944], [1.284, 1.717, 14.683], [6.067, 2.166, 13.423], [8.571, 3.363, 15.848], [1.942, 7.141, 15.392], [3.685, 3.322, 17.394], [2.316, 1.95, 17.193], [5.188, 2.327, 17.113], [0.512, 1.739, 19.194], [5.09, 9.235, 14.722], [8.851, 3.394, 10.228], [9.796, 1.109, 17.111], [7.219, 1.037, 14.092], [6.949, 8.684, 12.664]]}, "structure_after_r2SCAN": {"cell_angstrom": [10.5, 10.5, 28.0], "elements": "O Si O O O O O O O O O O O Si Si Si O O Si Si O O O O Si Si O Si Si O Si O Si O O O O Si O Si Si O O O Si O O O O O Si O O O O O O O Si O Si O Si O O Si Si Si Si O O O O Hf O O O Hf O O O Hf O O Hf O O Hf Hf O O Hf O O O O Hf O O O O Hf Hf O Hf O Hf Hf O Hf O O O Hf O O Hf O O Hf O O O Hf Hf O Hf O O O O Hf Hf O O Hf O O O O O Hf O O Be O O Be O Be Ti O Be Ti O O O Be O O O Be", "tags": "100110001110111100110010000011100110110001111101011010011110000111001100121121222111221122211111122121222221211212221121221121112212211221112221111111111111111111", "positions_angstrom": [[7.621, 9.517, 11.608], [8.002, 7.991, 6.081], [7.133, 3.147, 7.452], [7.753, 6.745, 9.594], [2.594, 6.16, 11.115], [8.863, 3.274, 5.544], [6.727, 7.056, 5.694], [1.797, 2.548, 8.531], [0.37, 6.595, 12.713], [6.507, 4.665, 10.323], [2.802, 8.224, 9.658], [3.029, 1.208, 6.617], [3.228, 9.3, 12.67], [4.989, 4.344, 14.457], [7.628, 4.115, 15.704], [10.19, 3.33, 14.669], [7.755, 9.486, 5.419], [6.931, 1.698, 5.195], [2.979, 3.102, 12.594], [4.663, 9.866, 12.262], [6.109, 5.636, 7.827], [7.339, 0.576, 7.555], [0.556, 2.047, 10.546], [2.779, 5.827, 8.432], [5.842, 5.8, 6.24], [6.678, 1.872, 8.322], [9.803, 2.257, 8.0], [6.895, 0.259, 5.997], [3.546, 9.647, 9.636], [10.043, 10.1, 12.146], [1.868, 5.995, 12.556], [10.271, 7.116, 8.212], [10.006, 3.238, 6.681], [2.533, 0.384, 9.879], [3.048, 2.75, 11.0], [5.298, 10.439, 5.999], [2.533, 1.866, 13.466], [7.375, 3.364, 10.668], [10.113, 4.796, 7.127], [2.876, 5.554, 6.833], [8.895, 7.682, 8.87], [6.761, 2.09, 9.89], [2.029, 4.4, 12.85], [4.512, 3.541, 13.117], [9.003, 9.893, 10.903], [6.202, 9.199, 15.863], [8.03, 8.326, 7.665], [6.366, 3.402, 14.83], [1.516, 6.285, 6.248], [5.098, 0.861, 12.748], [2.065, 1.924, 10.003], [4.183, 9.732, 8.164], [7.262, 3.006, 12.235], [0.881, 2.665, 6.032], [4.234, 6.1, 6.109], [9.486, 8.702, 9.943], [5.71, 8.885, 13.132], [4.799, 9.746, 10.664], [3.282, 6.683, 9.744], [3.01, 3.944, 6.639], [10.464, 6.344, 6.788], [6.355, 4.455, 5.425], [4.367, 0.51, 7.202], [10.483, 4.89, 14.616], [8.967, 0.735, 9.99], [6.328, 5.974, 9.386], [2.219, 2.569, 6.951], [7.271, 3.165, 5.839], [9.722, 2.123, 9.636], [4.925, 6.656, 9.877], [9.401, 7.14, 5.782], [5.075, 1.674, 8.105], [7.555, 9.855, 18.096], [9.724, 9.685, 22.274], [4.686, 9.852, 18.245], [2.724, 6.76, 13.783], [6.224, 8.221, 20.881], [9.755, 6.062, 18.342], [2.724, 0.444, 20.694], [2.724, 2.97, 20.882], [7.974, 0.478, 22.65], [7.899, 8.417, 16.718], [3.924, 8.616, 15.086], [0.902, 0.137, 14.764], [7.973, 7.103, 21.171], [4.472, 5.729, 22.642], [6.201, 7.133, 17.087], [9.547, 0.325, 13.838], [2.724, 9.686, 22.276], [4.475, 8.537, 22.702], [9.722, 0.439, 20.691], [6.163, 0.83, 18.463], [7.969, 1.648, 19.06], [9.174, 9.148, 15.207], [4.373, 1.753, 19.114], [7.169, 4.546, 17.178], [9.702, 6.685, 14.362], [4.474, 0.479, 22.646], [2.724, 8.219, 20.883], [7.837, 7.386, 13.456], [6.224, 5.695, 20.689], [2.844, 5.731, 18.498], [4.474, 1.854, 21.175], [9.724, 2.964, 20.886], [6.224, 4.438, 22.271], [7.971, 3.289, 22.701], [4.472, 7.105, 21.172], [0.767, 2.691, 17.468], [7.973, 8.537, 22.697], [0.59, 9.337, 16.28], [7.974, 6.755, 19.05], [0.975, 3.286, 22.701], [9.991, 2.264, 13.492], [6.225, 9.688, 22.274], [9.725, 8.216, 20.883], [0.971, 5.727, 22.651], [9.387, 0.198, 18.642], [4.463, 7.003, 18.974], [9.727, 5.688, 20.69], [2.871, 0.357, 18.569], [2.718, 5.693, 20.692], [4.474, 3.288, 22.7], [3.074, 6.664, 16.699], [4.48, 8.257, 17.006], [0.973, 7.099, 21.176], [2.254, 9.329, 17.444], [6.217, 5.733, 18.496], [5.488, 5.828, 14.175], [0.974, 8.536, 22.702], [7.973, 5.73, 22.642], [4.036, 4.019, 15.714], [2.723, 4.437, 22.274], [7.973, 1.851, 21.176], [9.839, 8.869, 17.869], [4.632, 4.47, 18.426], [0.974, 1.851, 21.175], [6.224, 2.971, 20.88], [9.121, 6.733, 16.532], [7.973, 5.332, 14.682], [10.096, 4.194, 18.003], [6.226, 0.445, 20.694], [9.724, 4.436, 22.274], [0.972, 0.476, 22.646], [0.994, 2.712, 15.46], [3.223, 8.254, 13.727], [0.9, 7.56, 15.391], [1.059, 6.683, 18.961], [6.942, 6.226, 13.971], [2.281, 3.94, 17.924], [1.62, 1.512, 14.562], [6.391, 1.947, 13.395], [8.89, 3.113, 15.685], [2.293, 6.86, 15.34], [4.118, 3.009, 17.282], [2.756, 1.634, 17.062], [5.624, 2.006, 16.974], [0.971, 1.39, 19.084], [5.374, 8.988, 14.634], [8.914, 3.436, 10.188], [10.199, 0.85, 17.001], [7.589, 0.857, 14.039], [7.173, 8.549, 12.653]]}, "run_times": ["melt and quench of 2 cells with the learned potential PET-MAD, 64 runs (162 atoms): 3,351 to 7,059 s each on 4 vCPUs (AMD EPYC).", "r²SCAN relaxation, 128 runs (162 atoms): 124 to 1,234 s each on 16 vCPUs (AMD EPYC, Intel Xeon).", "HSE06 single point, 4 runs (162 atoms): 381 to 1,154 s each on 16 vCPUs (AMD EPYC, Intel Xeon)."]}